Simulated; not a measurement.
{"material": "amorphous SiO₂/largely crystalline HfO₂ with an oxide layer of 50% Dy and 50% W", "family": "dipole layers between amorphous silica and largely crystalline hafnia", "design": {"dopant": "Dy", "codopant": "W", "share": 50}, "added_cations_1e14_per_cm2": {"Dy": 3.63, "W": 3.63}, "method": "Learned potentials made this structure. NEP89 quenched the two films, and PET-MAD relaxed them, and then, with every mass set to 25 u, melted the middle of the stack at 5000 K, held it at 3200 K for 4.5 ps, cooled it to 1400 K in 9 ps and then to 100 K, and relaxed it. r²SCAN in our DFT code at 500 eV (PAW, Γ point, dipole correction) then relaxed it for up to 12 steps, towards 0.12 eV/Å. Atoms tagged 0 stayed where the potentials put them, and those tagged 2 moved as one body. The undoped stacks' and crystalline oxides' values were calculated beforehand in our DFT code, with the same PAW files. A threshold shift is the vacuum step of a blank, which is the same stack with a layer of HfO₂, less this stack's. The learned potential is poor for open 4f shells, so it melted Y in place of Dy, and only the DFT relaxation tells the two apart. There Dy is trivalent, with its 4f electrons held in the core, so their levels are left out of the gap.", "check_against_measurements": "This method missed its check: for six elements, differences between mean shifts were 0.32 V off, where 0.25 was allowed and predicting no change gives 0.44. That supports a large change's direction, and not its size. The other quantities are unchecked. Measured with Dy alone, in other stacks: about −0.25 V from a 1 nm cap, of which an unknown share reached the interface (Van Elshocht et al., Journal of Vacuum Science and Technology B 27, 209, 2009). No measured shift was compared for W.", "limits": "There is no silicon channel, gate metal or fixed charge, and the layer was put at the interface by hand. The potentials have no explicit long-range electrostatics. PET-MAD's energies favour large dipoles more than r²SCAN's do, so it probably exaggerates differences between layers. The slab's free faces can set its gap. The melt's height is fixed by an assumed volume for each oxide, which the added thickness mostly repeats.", "note": "This is one small glass. Its step scatters from glass to glass by 0.6 to 1.2 V, depending on the layer, so only the mean of many is a prediction. A state's shares are as our DFT code divides it among the atoms, and another division would give other shares.", "caution": "Some of these results are doubtful; see the notes after them.", "zero_of_the_shifts": "The blank only adds HfO₂ to HfO₂, which should shift nothing, yet its vacuum step lies 0.26 ± 0.05 V from that of the stack with no layer, for an unknown cause. So the zero of these shifts is unsure by about that much, and those from the blank were mostly more negative than the measured ones.", "threshold_shift_of_all_cells_V": {"mean": -0.297, "standard_error": 0.073, "cells": 128, "mean_from_the_stack_with_no_layer": -0.032}, "r2SCAN": {"vacuum_step_hafnia_less_silica_eV": -1.608, "slab_gap_eV": 2.682, "highest_filled_state_shares": {"O": 0.95, "Si": 0.02, "Hf": 0.01, "W": 0.0, "Dy": 0.02}, "lowest_empty_state_shares": {"O": 0.38, "Si": 0.0, "Hf": 0.03, "W": 0.58, "Dy": 0.02}, "threshold_shift_V": -0.019, "largest_force_left_eV_per_angstrom": 0.168, "dopants": {"Dy": {"effective_coordination_number": 5.51, "oxygen_bond_angstrom": 2.238, "share_of_its_oxygens_on_Si": 0.2, "share_of_its_oxygens_on_Hf": 0.45}, "W": {"effective_coordination_number": 4.5, "oxygen_bond_angstrom": 1.832, "share_of_its_oxygens_on_Si": 0.06, "share_of_its_oxygens_on_Hf": 0.44}}, "Si_O_Si_bridges": 45, "oxygens_on_one_Si": 6, "O_O_bonds": 0}, "structure_from_the_learned_potentials": {"cell_angstrom": [10.5, 10.5, 30.0], "elements": "O O O Si O Si Si Si O O O O O O Si O Si Si O O O O O O Si O Si O O Si Si Si O Si O O O Si Si O O O O O O O O Si O O O Si O Si O O O O O O Si O Si O Si O Si O Si O Si O O O O O O O Hf O O O O O O Hf Hf Hf O Hf O Hf O O Hf O O O O O O O O O O Hf O O Hf O O O O Hf O Hf Hf O O O O Hf O Hf O O Hf O O O Hf Hf O O Hf Hf Hf Hf O Hf Hf O O Hf O W O O O O W O O O O W O W O O O O O Dy Dy O O Dy Dy O", "tags": "10100011111111100111100011000101010111110011101110101110000000100111000011211211212212221111122212121121122211221111222221211221111121222221222111111111111111111111111111", "positions_angstrom": [[5.251, 8.085, 11.949], [4.009, 0.845, 5.754], [1.538, 0.701, 11.818], [4.506, 9.771, 5.869], [3.148, 3.468, 6.222], [2.521, 4.906, 6.818], [3.286, 5.168, 9.809], [9.248, 2.909, 9.241], [4.292, 10.481, 12.044], [0.205, 6.871, 15.119], [9.463, 0.502, 11.581], [9.008, 8.567, 12.664], [2.148, 6.139, 10.438], [7.254, 6.401, 13.428], [6.592, 3.571, 10.445], [4.399, 2.02, 8.114], [7.486, 9.611, 6.061], [4.043, 2.258, 9.673], [6.66, 4.332, 11.896], [3.194, 0.936, 9.971], [7.032, 10.097, 11.894], [7.993, 0.663, 5.919], [10.472, 0.589, 6.304], [8.596, 8.468, 5.646], [5.559, 9.565, 11.453], [7.3, 6.536, 10.764], [9.773, 7.464, 6.202], [3.448, 8.718, 5.158], [9.188, 4.302, 8.332], [2.879, 10.484, 11.223], [3.411, 1.947, 6.817], [7.652, 5.627, 12.081], [0.634, 7.739, 5.313], [0.176, 1.537, 11.461], [2.069, 1.305, 7.475], [4.597, 5.817, 10.537], [1.562, 7.43, 12.686], [8.567, 9.632, 11.551], [1.349, 6.485, 13.995], [8.061, 2.946, 10.311], [2.666, 6.396, 6.11], [0.243, 10.16, 8.699], [8.704, 9.1, 9.966], [3.157, 3.574, 10.12], [7.776, 8.143, 19.839], [9.349, 5.873, 6.129], [5.625, 9.759, 9.817], [1.698, 7.588, 11.056], [0.348, 7.884, 10.262], [8.902, 1.745, 8.198], [5.461, 2.434, 10.443], [9.834, 4.478, 6.843], [6.376, 4.689, 9.244], [10.19, 4.17, 13.062], [0.079, 2.419, 10.058], [1.863, 9.152, 6.998], [10.144, 7.732, 7.779], [6.03, 9.548, 5.288], [9.42, 3.087, 6.038], [0.948, 4.583, 6.992], [9.185, 1.55, 6.597], [3.348, 5.159, 8.175], [6.016, 6.204, 9.803], [7.209, 9.273, 7.623], [2.166, 7.961, 5.884], [9.206, 5.106, 12.164], [10.058, 8.719, 9.135], [1.015, 5.012, 13.396], [1.078, 0.036, 7.36], [4.611, 9.432, 7.467], [5.838, 8.989, 8.421], [5.655, 7.423, 8.81], [0.774, 2.756, 19.095], [1.411, 0.176, 18.427], [1.685, 4.381, 24.79], [8.938, 2.833, 20.176], [1.902, 9.015, 16.526], [4.124, 0.872, 24.84], [9.936, 0.999, 19.581], [2.014, 3.667, 15.866], [1.72, 2.634, 22.833], [6.178, 10.112, 18.406], [1.684, 0.881, 24.786], [6.937, 7.875, 24.79], [0.946, 0.993, 21.117], [5.562, 4.375, 23.316], [0.314, 4.377, 23.314], [8.23, 6.124, 24.414], [0.636, 4.454, 21.129], [7.066, 2.368, 20.779], [1.029, 0.983, 15.946], [2.016, 6.347, 20.667], [7.108, 3.088, 16.155], [4.127, 4.374, 24.84], [5.562, 0.873, 23.317], [9.375, 0.876, 24.842], [5.645, 5.871, 19.033], [1.722, 9.625, 22.832], [4.356, 3.467, 17.315], [9.378, 4.376, 24.84], [6.326, 0.122, 15.797], [0.396, 7.608, 21.154], [9.693, 2.628, 23.024], [2.045, 8.116, 18.911], [2.95, 7.888, 21.274], [8.228, 9.623, 24.416], [9.698, 9.629, 23.026], [4.445, 2.623, 23.027], [6.507, 9.686, 20.385], [5.524, 8.103, 15.225], [6.972, 6.126, 22.831], [9.696, 6.126, 23.021], [2.932, 5.914, 17.571], [4.704, 4.146, 19.272], [5.71, 7.952, 21.201], [9.954, 4.408, 19.433], [8.227, 2.626, 24.417], [4.447, 9.622, 23.024], [6.973, 9.62, 22.833], [6.936, 4.378, 24.787], [1.686, 7.874, 24.784], [1.427, 7.075, 17.062], [1.723, 6.122, 22.828], [9.673, 7.727, 19.45], [10.215, 8.265, 17.58], [4.447, 6.123, 23.024], [0.311, 0.879, 23.317], [5.706, 0.901, 21.211], [3.426, 2.392, 19.508], [5.986, 4.305, 21.121], [1.74, 9.413, 20.714], [2.017, 2.845, 20.745], [9.378, 7.874, 24.836], [8.633, 5.796, 19.976], [0.314, 7.875, 23.312], [5.565, 7.873, 23.317], [2.978, 6.123, 24.412], [2.977, 2.625, 24.415], [4.127, 7.873, 24.84], [6.738, 6.329, 20.571], [2.978, 9.622, 24.414], [6.97, 2.624, 22.834], [6.934, 0.874, 24.787], [3.536, 4.806, 15.954], [3.518, 10.028, 19.782], [8.453, 4.203, 16.006], [6.253, 2.797, 19.04], [4.45, 8.482, 17.559], [10.242, 9.568, 20.015], [4.794, 4.858, 14.499], [0.137, 10.136, 16.637], [7.922, 5.846, 15.998], [0.554, 6.088, 18.874], [9.362, 3.887, 14.474], [3.172, 4.683, 20.568], [3.105, 9.606, 18.066], [3.766, 0.58, 17.155], [6.119, 9.074, 16.628], [2.669, 6.551, 14.948], [7.705, 8.366, 16.714], [8.08, 0.541, 20.366], [9.709, 9.645, 15.247], [0.047, 2.711, 12.574], [5.764, 1.687, 17.262], [5.009, 6.747, 13.588], [9.506, 4.032, 17.441], [2.598, 8.923, 10.82], [2.235, 2.236, 17.405], [8.662, 7.76, 14.592], [9.413, 0.562, 17.669]]}, "structure_after_r2SCAN": {"cell_angstrom": [10.5, 10.5, 30.0], "elements": "O O O Si O Si Si Si O O O O O O Si O Si Si O O O O O O Si O Si O O Si Si Si O Si O O O Si Si O O O O O O O O Si O O O Si O Si O O O O O O Si O Si O Si O Si O Si O Si O O O O O O O Hf O O O O O O Hf Hf Hf O Hf O Hf O O Hf O O O O O O O O O O Hf O O Hf O O O O Hf O Hf Hf O O O O Hf O Hf O O Hf O O O Hf Hf O O Hf Hf Hf Hf O Hf Hf O O Hf O W O O O O W O O O O W O W O O O O O Dy Dy O O Dy Dy O", "tags": "10100011111111100111100011000101010111110011101110101110000000100111000011211211212212221111122212121121122211221111222221211221111121222221222111111111111111111111111111", "positions_angstrom": [[5.318, 8.143, 11.833], [4.009, 0.845, 5.754], [1.535, 0.672, 11.807], [4.506, 9.771, 5.869], [3.148, 3.468, 6.222], [2.521, 4.906, 6.818], [3.296, 5.188, 9.81], [9.251, 2.907, 9.235], [4.286, 10.501, 12.012], [-0.06, 6.998, 14.941], [9.463, 0.553, 11.588], [8.926, 8.596, 12.594], [2.184, 6.18, 10.448], [7.518, 6.277, 13.272], [6.578, 3.541, 10.395], [4.399, 2.02, 8.114], [7.486, 9.611, 6.061], [4.02, 2.274, 9.664], [6.707, 4.36, 11.815], [3.163, 0.963, 9.955], [7.025, 10.214, 11.848], [7.993, 0.663, 5.919], [10.472, 0.589, 6.304], [8.596, 8.468, 5.646], [5.574, 9.649, 11.398], [7.371, 6.505, 10.628], [9.773, 7.464, 6.202], [3.448, 8.718, 5.158], [9.188, 4.302, 8.332], [2.876, 10.489, 11.192], [3.411, 1.947, 6.817], [7.834, 5.563, 11.875], [0.634, 7.739, 5.313], [0.204, 1.552, 11.46], [2.069, 1.305, 7.475], [4.639, 5.805, 10.528], [1.521, 7.578, 12.646], [8.546, 9.702, 11.509], [1.158, 6.65, 13.917], [8.033, 2.895, 10.271], [2.666, 6.396, 6.11], [0.243, 10.16, 8.699], [8.692, 9.146, 9.942], [3.15, 3.597, 10.12], [7.568, 8.439, 19.738], [9.349, 5.873, 6.129], [5.63, 9.827, 9.772], [1.698, 7.634, 11.019], [0.333, 7.892, 10.242], [8.902, 1.745, 8.198], [5.428, 2.432, 10.457], [9.834, 4.478, 6.843], [6.353, 4.645, 9.18], [10.253, 4.211, 12.936], [0.084, 2.444, 10.064], [1.863, 9.152, 6.998], [10.144, 7.732, 7.779], [6.03, 9.548, 5.288], [9.42, 3.087, 6.038], [0.948, 4.583, 6.992], [9.185, 1.55, 6.597], [3.348, 5.159, 8.175], [6.037, 6.17, 9.735], [7.209, 9.273, 7.623], [2.166, 7.961, 5.884], [9.348, 4.985, 11.819], [10.041, 8.731, 9.12], [0.995, 5.161, 13.287], [1.078, 0.036, 7.36], [4.611, 9.432, 7.467], [5.838, 8.989, 8.421], [5.655, 7.423, 8.81], [0.514, 2.967, 18.799], [1.352, 0.276, 18.18], [1.417, 4.665, 24.447], [8.633, 3.137, 19.915], [1.789, 9.175, 16.282], [3.856, 1.156, 24.497], [9.621, 1.269, 19.332], [1.646, 3.842, 15.655], [1.452, 2.918, 22.491], [5.876, 10.267, 18.156], [1.416, 1.165, 24.444], [6.669, 8.159, 24.448], [0.676, 1.254, 20.794], [5.294, 4.659, 22.974], [0.045, 4.661, 22.972], [7.962, 6.408, 24.072], [0.379, 4.723, 20.798], [6.713, 2.702, 20.405], [0.957, 1.071, 15.645], [1.791, 6.625, 20.352], [6.902, 3.192, 15.739], [3.859, 4.658, 24.498], [5.293, 1.157, 22.975], [9.106, 1.16, 24.5], [5.468, 6.159, 18.66], [1.454, 9.909, 22.49], [4.122, 3.537, 16.868], [9.109, 4.66, 24.498], [6.288, 0.152, 15.599], [0.142, 7.877, 20.777], [9.425, 2.912, 22.682], [2.016, 8.206, 18.629], [2.67, 8.179, 21.028], [7.96, 9.907, 24.073], [9.43, 9.913, 22.684], [4.177, 2.907, 22.684], [6.212, 9.942, 20.142], [5.963, 8.043, 14.943], [6.704, 6.41, 22.489], [9.428, 6.41, 22.678], [2.853, 5.801, 17.513], [4.331, 4.532, 18.764], [5.401, 8.188, 20.866], [9.689, 4.64, 19.126], [7.959, 2.91, 24.075], [4.178, 9.906, 22.682], [6.705, 9.904, 22.491], [6.668, 4.662, 24.445], [1.418, 8.158, 24.441], [1.369, 7.19, 16.922], [1.454, 6.406, 22.486], [9.385, 7.981, 19.105], [10.171, 8.466, 17.292], [4.179, 6.407, 22.682], [0.042, 1.163, 22.974], [5.411, 1.201, 20.881], [3.166, 2.682, 19.149], [5.695, 4.605, 20.776], [1.502, 9.68, 20.353], [1.776, 3.134, 20.415], [9.11, 8.158, 24.494], [8.373, 6.069, 19.576], [0.045, 8.159, 22.97], [5.297, 8.157, 22.975], [2.709, 6.407, 24.07], [2.708, 2.909, 24.073], [3.858, 8.157, 24.498], [6.49, 6.586, 20.248], [2.71, 9.906, 24.072], [6.702, 2.908, 22.492], [6.665, 1.158, 24.445], [3.232, 4.88, 15.621], [3.409, 10.177, 19.466], [8.239, 4.332, 15.724], [5.947, 3.128, 18.646], [4.275, 8.569, 17.052], [9.998, 9.827, 19.647], [4.354, 4.983, 14.066], [0.016, 10.278, 16.378], [7.667, 5.958, 15.865], [0.324, 6.293, 18.556], [9.273, 4.072, 14.256], [2.925, 4.941, 20.262], [3.026, 9.79, 17.74], [3.607, 0.759, 16.82], [6.05, 9.121, 16.446], [2.354, 6.722, 15.044], [7.617, 8.504, 16.934], [7.762, 0.846, 20.008], [9.484, 9.844, 15.042], [0.175, 2.727, 12.586], [5.584, 1.838, 16.947], [5.352, 6.636, 13.289], [9.216, 4.075, 17.186], [2.621, 8.94, 10.743], [2.007, 2.378, 17.14], [8.442, 7.914, 14.541], [9.347, 0.802, 17.395]]}, "notes_on_the_results": {"known_limit": "Where our DFT code holds a lanthanide's 4f shell in the core, it uses pslibrary's PAW files with an added f projector. That projector was set by agreement with VASP, so a repeat in VASP isn't wholly independent. "}, "run_times": ["melt and quench of 2 cells with the learned potential PET-MAD, 64 runs (170 atoms): 2,054 to 5,430 s each on 4 vCPUs (AMD EPYC, Intel Xeon).", "r²SCAN relaxation in our DFT code, 128 runs (170 atoms): 115 to 960 s each on 16 vCPUs (AMD EPYC, Intel Xeon).", "HSE06 single point in our DFT code, 4 runs (170 atoms): 704 to 1,156 s each on 16 vCPUs (AMD EPYC, Intel Xeon)."]}